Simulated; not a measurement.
{"property": "XPS core-level shifts at a defect", "host": "monoclinic HfO₂", "formula": "HfO2", "space_group": "P2_1/c", "defect": "F on a site of O next to Y on a site of Hf", "symbol": "F_O–Y_Hf(0)", "charge": 0, "series": ["Core-level shifts of F in monoclinic HfO₂", "Core-level shifts of Y in monoclinic HfO₂", "Core-level shifts of the host's atoms around a guest on a site of O next to Y on a site of Hf in monoclinic HfO₂"], "method": "Every value is calculated by DFT, and not measured, in the plane-wave PAW program VASP 6.6.1. The cell has 144 sites, on a lattice from r²SCAN in our DFT code, with one mean-value k-point, a cutoff of 410 eV and the PAW files F, Hf_sv_GW, O and Y_sv. The start is the lowest state of this charge in an earlier search of many sites, shapes and spins, in r²SCAN and HSE06. Its relaxation is in the meta-GGA r²SCAN, as a closed shell. That state's bonds, charges and core levels are used to choose at most three atoms, within 5.5 Å of the defect. On that structure, r²SCAN, the screened hybrid HSE06 and the GGA PBEsol give each one's binding energy as the difference of two total energies (ΔSCF), without and with a whole core hole. Its electron leaves the cell, the valence electrons relax, and the atoms and the other core electrons are held. The hole has no spin, and there is no spin–orbit coupling. Such an energy holds a constant of the PAW file, so only its shift is given, from a reference in the same supercell. Our own code aligns each cell with the perfect one by its far atoms' core levels, and takes out the potential of a charged defect's images, as Kumagai and Oba's point charges (Phys. Rev. B 89, 195205) in the crystal's calculated static permittivity. Bader charges are from critic2, with the smooth valence density summed in the whole density's basins, so they can differ from all-electron ones. The warm-ups start from neutral atoms' density, which in a charged cell draws a harmless warning from VASP's mixer (BRMIX).", "definitions": "A positive shift is to a higher binding energy. It's that between two peaks of one sample, with one Fermi level, in the limit of few defects. A defect that moves the Fermi level also moves all the peaks together, which isn't counted. A charged defect's own potential is counted, with no screening by free carriers or by a nearby defect of the other sign. The initial-state part is from the Kohn–Sham core level in the ground state, and the screening part is the rest, which is negative where the electrons screen the hole better than at the reference. The final state is the one that an SCF with a closed shell reached, and there are no satellites, widths or intensities. Few atoms lie beside a dilute defect, so a shift doesn't show that its peak could be seen. A small v is a vacancy.", "lab_check": "This method missed its lab check, whose mark was a mean miss of 25%. On 36 shifts of a host's atom with one or two known bonds changed, r²SCAN's mean miss was 0.63 eV, or 56% of the measured shifts' mean size (59% in HSE06 and 52% in PBEsol). Of the 34 that were measured at 0.3 eV or more, it gave 33 the right sign and 1 almost no shift, but it gave the smaller shift of Si–H in silicon the wrong sign. All are lines of O, C, Si, Ge or As, so no metal's line was checked, and none was measured at a lone defect in a bulk crystal. They are of the same bond at a surface, at an interface or in a film, where its strain, screening and charge differ. Our shift was too large in 13 of the 14 where our defect was charged (mostly O–H), and too small in 15 of the 22 where it was neutral. On 6 shifts between two forms of a guest, mostly in heavily doped or implanted samples, r²SCAN's mean miss was 2.55 eV (89%), with every sign right. Most of that miss is from two shifts in SiO₂ between forms of opposite charge, which it made about 2.5 times too large.", "known_error": "In our tests in r²SCAN, a cell about twice as large moved 35 shifts at 16 charged defects by a mean 0.02 eV (1.5% of their mean size) and at most 0.08, and 12 shifts at 6 neutral ones by a mean 0.04 eV (6%) and at most 0.15, at a deep defect in silicon. A cutoff of 600 eV with harder PAW files for the light elements moved 20 shifts by a mean 0.01 eV (0.7%). Like atoms' core levels in the perfect cells differ by up to 0.04 eV, and mostly by under 0.01, so a shift of under 0.1 eV means little. Searching 61 defects again, with three times the random moves, found a lower state at 7 of their 183 stable charges (4%).", "notes": ["In our tests on a few gas molecules, this PAW file for Hf, with its frozen core, made Hf 4f shifts from the HfO₂ molecule's line about 0.3 eV (19%) larger than all-electron ΔSCF's in PySCF."], "lines": [{"line": "F 1s", "atom": "F1", "which": "the defect's own F", "neighbours_in_r²SCAN": "2 Hf at 2.11 to 2.24 Å, 1 Y at 2.24 Å and 3 O at 2.48 to 2.72 Å", "Bader_charge_in_r²SCAN_e": -0.79, "against": "the line of F_O(+1) in the same crystal", "shift_eV": {"r²SCAN": -0.31, "HSE06": -0.31, "PBEsol": -0.28}, "agreement_between_methods": "The three methods agree on the sign. They span 0.03 eV, or 10% of their mean size.", "parts_in_r²SCAN_eV": {"initial_state": -0.38, "screening": 0.07}, "alignment_and_images_included_in_r²SCAN_eV": -0.23, "reference_sites_in_r²SCAN": [{"neighbours": "3 Hf at 2.15 to 2.28 Å and 6 O at 2.48 to 2.77 Å", "Bader_charge_e": -0.79}]}, {"line": "Y 3d", "atom": "Y2", "which": "the defect's own Y", "neighbours_in_r²SCAN": "6 O at 2.15 to 2.33 Å and 1 F at 2.24 Å", "Bader_charge_in_r²SCAN_e": 2.24, "against": "the line of Y_Hf(-1) in the same crystal", "shift_eV": {"r²SCAN": 0.56, "HSE06": 0.58, "PBEsol": 0.54}, "agreement_between_methods": "The three methods agree on the sign. They span 0.04 eV, or 7% of their mean size.", "parts_in_r²SCAN_eV": {"initial_state": 0.52, "screening": 0.04}, "alignment_and_images_included_in_r²SCAN_eV": 0.19, "reference_sites_in_r²SCAN": [{"neighbours": "7 O at 2.16 to 2.35 Å", "Bader_charge_e": 2.23}]}, {"line": "Hf 4f", "atom": "Hf3", "which": "the Hf whose bonds the defect changes most, or one of several such, which is on or near a site of its own, 2.1 Å from the nearest part of the defect", "neighbours_in_r²SCAN": "6 O at 2.04 to 2.22 Å and 1 F at 2.11 Å", "Bader_charge_in_r²SCAN_e": 2.65, "against": "the line of Hf in the perfect crystal", "shift_eV": {"r²SCAN": 0.28, "HSE06": 0.29, "PBEsol": 0.27}, "agreement_between_methods": "The three methods agree on the sign. They span 0.02 eV, or 7% of their mean size.", "parts_in_r²SCAN_eV": {"initial_state": 0.25, "screening": 0.03}, "alignment_and_images_included_in_r²SCAN_eV": -0.04, "reference_sites_in_r²SCAN": [{"neighbours": "7 O at 2.04 to 2.25 Å", "Bader_charge_e": 2.65}]}], "structure_in_r²SCAN": {"shape": "One F lies on a 3-fold site of O, with 2 Hf at 2.11 to 2.24 Å, 1 Y at 2.24 Å and 3 O at 2.48 to 2.72 Å. One Y lies on a 7-fold site of Hf, with 6 O at 2.15 to 2.33 Å and 1 F at 2.24 Å. Those two atoms are 2.24 Å apart. The site of O that holds F is of kind 2 of 2, which has 3 Hf at 2.04 to 2.14 Å in the perfect crystal.", "largest_force_eV_per_Å": 0.02, "triplet_above_the_closed_shell_at_this_structure_and_k_point_eV": 4.72, "nearest_and_most_shifted_atoms": {"columns": "atom, x, y and z (Å from the defect's middle), Bader charge (e), and initial-state shift (eV; F 1s, Hf 4f, O 1s and Y 3d) from its own site in the perfect crystal, or for one of the defect's own atoms from its reference", "rows": ["F1 0.645 0.838 -0.366 -0.79 -0.38", "Y2 -0.645 -0.838 0.367 +2.24 +0.52", "Hf3 2.428 1.922 -0.080 +2.65 +0.25", "O4 1.252 -1.818 0.643 -1.31 -0.30", "O5 -1.327 -2.307 -1.142 -1.36 -0.20", "Hf6 -0.197 1.471 -2.344 +2.65 +0.23", "O7 -1.762 -2.366 1.585 -1.36 -0.09", "O8 0.200 -0.034 2.301 -1.31 -0.26", "O9 -2.248 0.424 1.390 -1.37 -0.26", "O10 -1.695 0.352 -1.343 -1.36 -0.06", "O11 1.562 2.504 -1.959 -1.30 +0.04", "O12 1.131 3.321 0.629 -1.30 +0.09", "O13 0.995 -0.076 -2.939 -1.30 +0.08", "O14 2.958 0.411 1.317 -1.35 +0.07", "O15 -1.216 2.961 -1.074 -1.35 +0.06", "O16 3.366 0.318 -1.287 -1.35 +0.07", "O17 3.902 2.992 -1.065 -1.34 +0.23", "O18 -0.814 2.902 -3.695 -1.34 +0.21"]}, "references": {"F_O(+1)": "One F lies on a 3-fold site of O, with 3 Hf at 2.15 to 2.28 Å and 6 O at 2.48 to 2.77 Å. The site of O that holds F is of kind 2 of 2, which has 3 Hf at 2.04 to 2.14 Å in the perfect crystal.", "Y_Hf(-1)": "One Y lies on a 7-fold site of Hf, with 7 O at 2.16 to 2.35 Å."}, "primitive_cell_Å": ["5.1136 0.0000 -0.0068", "0.0000 5.1816 0.0000", "-0.8647 0.0000 5.2237"], "supercell_matrix": [[-1, 2, -1], [1, 2, 1], [2, -1, -1]], "nearest_image_Å": 12.4}, "run_times": ["r²SCAN relaxation in VASP, with core levels and a triplet's single point, 2 runs (144 atoms): 783 to 1,742 s each on 16 vCPUs (AMD EPYC).", "r²SCAN relaxation of the perfect cell in VASP, with core levels and Bader charges (144 atoms): 341 s on 16 vCPUs (AMD EPYC).", "r²SCAN relaxation in VASP, with core levels, a triplet's single point and Bader charges (144 atoms): 707 s on 16 vCPUs (AMD EPYC).", "r²SCAN single point in VASP, and its Bader charges in critic2, 4 runs (144 atoms): 259 to 326 s each on 16 vCPUs (AMD EPYC, Intel Xeon).", "r²SCAN single points without a core hole and with each, in VASP, from a semilocal warm-up, 5 runs (144 atoms): 554 to 1,031 s each on 16 vCPUs (AMD EPYC).", "HSE06 single point without a core hole, in VASP, from a semilocal warm-up, 4 runs (144 atoms): 1,096 to 1,991 s each on 16 vCPUs (AMD EPYC, Intel Xeon).", "HSE06 single point with a core hole, in VASP, from a semilocal warm-up, 8 runs (144 atoms): 1,254 to 2,187 s each on 16 vCPUs (AMD EPYC, Intel Xeon).", "PBEsol single points without a core hole and with each, in VASP, from a semilocal warm-up, 5 runs (144 atoms): 345 to 912 s each on 16 vCPUs (AMD EPYC).", "PBEsol single point without a core hole, in VASP, from a semilocal warm-up (144 atoms): 222 s on 16 vCPUs (AMD EPYC)."]}